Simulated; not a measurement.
{"formula": "NaAl(CO3)(OH)2", "space_group": "Imma", "property": "electronic permittivity and Born charges", "method": {"name": "HSE06 perturbation theory, with the ions held, on the structure from r²SCAN", "program": "dft", "known_error": "In our tests of HSE06 on 19 crystals without moments, the electronic permittivity was typically 2% from the measured one, and at worst 35% too low, but no tested crystal was molecular or hydrogen-bonded."}, "notes": ["The indices and the reflectance, at normal incidence, hold well below the gap and above the vibrations, and the polarisability is by Clausius and Mossotti's relation. A single permittivity is a mean over directions, and the single index and the reflectance follow from the mean electronic permittivity. The principal indices are listed lowest first, and the birefringence is their spread.", "Tensors have x along a and y in the plane of a and b, and a Born tensor is that of the atom at its site's listed position, with a row for each direction of the field. An element's sites are numbered in the structure's order.", "The structure's stability wasn't tested in HSE06.", "The remaining notes are on the crystal's structure and ground state.", "The gap in r²SCAN is typically 20 to 30% too narrow, by our tests."], "values": {"electronic_permittivity": 2.31, "refractive_index": 1.52, "principal_refractive_indices": [1.454, 1.527, 1.577], "birefringence": 0.123, "reflectance_below_the_gap": 0.043, "electronic_polarisability_Å3_per_formula_unit": 7.07, "electronic_permittivity_tensor": [[2.33, 0, 0], [0, 2.11, 0], [0, 0, 2.49]], "born_charges_e": [{"site": "Na", "mean": 1.12, "tensor": [[1.25, 0, 0], [0, 1.04, 0.14], [0, 0.1, 1.06]]}, {"site": "Al", "mean": 2.84, "tensor": [[3.13, 0, -0.59], [0, 2.43, 0], [-0.43, 0, 2.97]]}, {"site": "H", "mean": 0.65, "tensor": [[0.31, 0, 0], [0, 0.89, -0.41], [0, -0.5, 0.76]]}, {"site": "C", "mean": 2.14, "tensor": [[2.69, 0, 0], [0, 0.36, 0], [0, 0, 3.37]]}, {"site": "O1", "mean": -1.53, "tensor": [[-0.83, 0, 0], [0, -1.11, 0], [0, 0, -2.65]]}, {"site": "O2", "mean": -1.48, "tensor": [[-1.54, 0, 0], [0, -1.55, 0.09], [0, 0.18, -1.37]]}, {"site": "O3", "mean": -1.46, "tensor": [[-1.9, 0, 0.6], [0, -0.7, 0], [0.73, 0, -1.77]]}]}, "measured": ["Measured: refractive index 1.53 (dawsonite)."], "structure": {"cell": {"a": 5.578, "b": 6.729, "c": 10.381}, "sites": [["Na", "4a", 0, 0, 0], ["Al", "4c", 0.25, 0.25, 0.25], ["H", "8h", 0, 0.0503, 0.72], ["C", "4e", 0, 0.25, 0.4982], ["O", "4e", 0, 0.25, 0.6192], ["O", "8h", 0, 0.0676, 0.2246], ["O", "8i", 0.2018, 0.25, 0.4351]], "relaxed_in": "r²SCAN", "starting_structure": "a measured one from the Crystallography Open Database"}, "ground_state": {"method": "r²SCAN", "program": "dft", "energy_above_hull_meV_per_atom": 0, "magnetic_order": "none"}, "run_times": {"this_property": ["HSE06 single point (20 atoms, 16 k-points): 10 s on 16 vCPUs (AMD EPYC).", "HSE06 DFPT permittivity and Born charges with their ground state (20 atoms, 16 k-points, further k-points of its own for the field's response): 20 s on 16 vCPUs (AMD EPYC).", "Together these used 8.0 vCPU-minutes."]}}